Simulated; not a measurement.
{"formula": "Cu4CoGe2S7", "space_group": "C2", "property": "magnetic ordering temperature, exchange couplings and magnons", "method": {"name": "r²SCAN fit to collinear orders' energies, with a classical Monte Carlo", "program": "The DFT code and UppASD 6.0.2", "known_error": "On insulators in our tests, it came within a quarter of the measured ordering temperature for 8 of 17, and was mostly too high."}, "notes": ["The couplings are from the energies of collinear orders, with the relaxed crystal held. 10 runs were made, in cells of up to 28 atoms. The k-meshes have 36 to 48 points.", "The Curie–Weiss temperature is much rougher than an ordering temperature, and can have the wrong sign where couplings compete.", "With the same couplings, quantum spins S would have mean-field and Curie–Weiss temperatures (S + 1)/S times as large as these classical ones.", "The remaining notes are on the crystal's structure and ground state.", "r²SCAN can choose the wrong magnetic order, or give one to a crystal that really has none."], "caution": "Some of these results are doubtful; see the notes after them.", "values": {"neel_temperature_K": null}, "structure": {"cell": {"a": 11.731, "b": 5.283, "c": 8.289, "beta": 98.02}, "sites": [["Cu", "4c", 0.1423, 0, 0.4335], ["Cu", "4c", 0.2124, 0.5056, 0.1425], ["Co", "2a", 0, 0.0104, 0], ["Ge", "4c", 0.0743, 0.5206, 0.7192], ["S", "2b", 0, 0.2644, 0.5], ["S", "4c", 0.0713, 0.7604, 0.2147], ["S", "4c", 0.1432, 0.2577, 0.9251], ["S", "4c", 0.2166, 0.7507, 0.6452]], "relaxed_in": "r²SCAN", "starting_structure": "a calculated one from the Open Quantum Materials Database"}, "ground_state": {"method": "r²SCAN", "program": "dft", "energy_above_hull_meV_per_atom": 1, "magnetic_order": "antiferromagnetic"}, "notes_on_the_results": {"notes": ["The fit is too poor for any of the figures below to be given as a value. Such a misfit comes from couplings of more than two spins, from orbitals that are filled differently in different orders, or from longer couplings than could be fitted.", "They are fitted to E = −Σ J e·e over pairs of unit vectors, so a positive J favours parallel spins. There are 3 couplings, out to 8.3 Å, which take in those of longer bonds. Of the couplings, 2 are too small to tell from none, and taken as none. The fit misses the energies by 2.1 meV per spin, where those energies span 11 meV per spin. The spins are Co 3.0 μB, by the orders' net moments.", "The chief couplings in meV, each with the first atom's number of such neighbours and how their spins lie: Co–Co −2.29 (4 at 6.43 Å, opposed).", "All of one atom's couplings add up to: Co +9.17 meV. In such a sum each counts as positive where it favours this order. In the model, parallel spins lie 9.2 meV per spin above this order, with the structure held.", "In the model this order is stable against every small turn, so no spiral, canting or other order lies lower.", "In a classical Monte Carlo (UppASD) it orders at 15 K, against 35 K in mean field. In one direction its order has next to no stiffness, since its layers or chains are hardly coupled or since couplings cancel, and a lone layer or chain of such spins never quite orders. So the Monte Carlo's figure is only an estimate: the temperature at which the order spreads across the finite sample that was simulated, or across one of its layers. Whether and where the real crystal orders would depend on its anisotropy and on quantum fluctuations, which are left out. The Curie–Weiss temperature is −35 K for these classical spins.", "Magnons, by UppASD's linear spin-wave theory without anisotropy: their band is 6.1 meV wide, and long waves travel at 5.4 km/s in the fastest direction. The long waves' speed in the slowest direction couldn't be settled.", "The remaining notes are on the crystal's structure and ground state.", "Without a U, the gap in r²SCAN of a compound with moments on an open d shell can be several times too narrow."]}, "run_times": {"this_property": ["r²SCAN single point, 10 runs (28 atoms, spin-polarised): from 23 s (36 k-points) to 62 s (45 k-points) on 16 vCPUs (AMD EPYC), summing to 6.5 min.", "UppASD, classical Heisenberg Monte Carlo temperature scan with the model's ground state and spin waves (2 spins and 4 couplings per cell, supercells of some thousands of spins): 44 s on 16 vCPUs (AMD EPYC).", "Together these used 1.9 vCPU-hours."]}}